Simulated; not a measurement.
{"formula": "CdAl2Te4", "space_group": "I-4", "property": "point defect", "of": {"defect": "interstitial Te"}, "method": {"name": "HSE06 supercell at one k-point, with the atoms held where r²SCAN+rVV10 left them after a search in PBEsol, and corrected for its size", "program": "VASP 6.6.1, with our DFT code for the band gap and the permittivities, and pydefect 0.10.1 for the correction"}, "notes": ["Charges from +4 to −2 were calculated, in a supercell of 56 atoms whose images lie 12.4 Å apart. There, at one mean-value k-point, away from Γ, VASP relaxed 23 defect structures with PBEsol, and then, with r²SCAN+rVV10, the best at each charge that the defect held. A relaxation stops, often at its first step in the second functional, once it is predicted to gain under 4 meV more in the first or 8 meV in the second, and that gain is counted. One that runs out of steps may have up to 50 meV left. The size correction (after Kumagai and Oba) uses a static permittivity of 9.5 to 9.6 by axis.", "Only its likeliest places were calculated, so a lower one may have been missed. Only the nearest neighbours are listed, so longer bonds may be left out.", "The remaining notes are on the crystal's structure and ground state.", "The gap in r²SCAN+rVV10 is typically 20 to 30% too narrow, by our tests.", "With spin–orbit coupling a gap in r²SCAN+rVV10 is usually too narrow, so it needn't be nearer the real one than the gap without."], "caution": "Some of these results are doubtful; see the notes after them.", "structure": {"cell": {"a": 6.193, "c": 11.782}, "sites": [["Cd", "2a", 0, 0, 0], ["Al", "2b", 0, 0, 0.5], ["Al", "2c", 0, 0.5, 0.25], ["Te", "8g", 0.2261, 0.2455, 0.6378]], "relaxed_in": "r²SCAN+rVV10", "starting_structure": "a calculated one from the Materials Project"}, "values": {"host_band_gap_eV": 2.57, "stable_charges": [2, 0, -2], "further_charges_may_be_stable": true, "transition_levels": [{"charges": "+2/0", "above_valence_band_eV": 0.66, "below_conduction_band_eV": 1.91}, {"charges": "0/-2", "above_valence_band_eV": 2.22, "below_conduction_band_eV": 0.36}]}, "ground_state": {"method": "r²SCAN+rVV10", "program": "our DFT code", "energy_above_hull_meV_per_atom": 0, "magnetic_order": "none"}, "notes_on_the_results": {"notes": ["VASP then ran HSE06 on seven of the defect's structures and on the perfect cell, with the atoms held. Those are the states that were stable in r²SCAN or might become so, and the hybrid hasn't tested any other charge. The valence-band top is the perfect cell's highest level, moved by r²SCAN's step from its k-point to the true top, and the gap of 2.6 eV is HSE06's by our DFT code. These values leave out spin–orbit coupling, which narrows the ground state's gap by 0.26 eV.", "As the Fermi level rises through the gap, the defect's charge goes from +2 to 0, then −2. (+2/0) lies 0.66 eV above the valence-band top and 1.91 eV below the conduction-band bottom. It takes more than one electron at once, but there the charge +1 lies 0.04 eV higher, so near that a negative U isn't shown. (0/−2) lies 2.22 eV above the valence-band top and 0.36 eV below the conduction-band bottom. It takes more than one electron at once (negative U), and there the charge −1 lies 0.15 eV higher.", "Counting from the valence-band top, the study from r²SCAN+rVV10's energies, in the same gap, has (+2/+1) at 0.64 eV; (+1/0) at 0.70 eV; (0/−2) at 2.18 eV.", "At a charge of −2, it has 2 Al at 2.59 Å and 1 Cd at 2.74 Å, and 2 Te atoms have moved 0.7 to 1.0 Å away from it. At a charge of 0, it has 1 Al at 2.63 Å and 2 Te at 2.73 to 3.14 Å, and one Te atom has moved 1.5 Å away from it. At a charge of +2, it has 3 Te at 2.84 to 2.96 Å.", "HSE06 often makes so wide a gap too narrow, by a few tenths of an eV or, in the widest, by over 2 eV, so levels may lie further from one edge or both than is given, and one just inside the true gap may be missed."], "on_the_method": {"known_error": "This sort of defect wasn't checked systematically, but donors' levels deeper than 0.1 eV were 0.3 eV from measured ones on average, and anion vacancies' 0.5 eV."}}, "run_times": {"this_property": ["Our DFT code, r²SCAN single point, 2 runs (7 atoms): 9 s (4×4×4 k-mesh) and 17 s (200 k-points) on 4 vCPUs (AMD EPYC).", "Our DFT code, r²SCAN single point with band energies, 2 runs (7 atoms, 4×4×4 k-mesh): 11 s (bands at 26 k-points) and 18 s (bands at 62 k-points) on 4 vCPUs (AMD EPYC).", "Our DFT code, HSE06 single point with band energies (7 atoms, 4×4×4 k-mesh, bands at 2 k-points): 56 s on 16 vCPUs (AMD EPYC).", "Our DFT code, r²SCAN single point with band energies (7 atoms, 75 k-points, bands at 4 k-points): 9 s on 4 vCPUs (Intel Xeon 6975P-C).", "Our DFT code, r²SCAN DFPT Γ-point phonons, permittivity and Born charges with their ground state (7 atoms, 75 k-points, 7×7×7 k-mesh for the density and further k-points of its own for the field's response): 2.2 min on 4 vCPUs (AMD EPYC 9R45).", "pydefect, finite-size charge corrections, 33 runs: 2 to 3 s each on 4 vCPUs, summing to 75 s.", "Its runs, timed or not, include those on the perfect crystal, and the semilocal search for the defect's structures."]}}